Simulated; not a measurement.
{"material": "amorphous SiO₂/largely crystalline HfO₂ with an oxide layer of 75% Ac and 25% Gd", "family": "dipole layers between amorphous silica and largely crystalline hafnia", "design": {"dopant": "Gd", "codopant": "Ac", "share": 75}, "added_cations_1e14_per_cm2": {"Ac": 5.44, "Gd": 1.81}, "method": "Learned potentials made this structure. NEP89 quenched the two films, and PET-MAD relaxed them, and then, with every mass set to 25 u, melted the middle of the stack at 5000 K, held it at 3200 K for 4.5 ps, cooled it to 1400 K in 9 ps and then to 100 K, and relaxed it. r²SCAN in VASP at 420 eV (PAW, Γ point, dipole correction) then relaxed it for up to 12 steps, towards 0.12 eV/Å. Atoms tagged 0 stayed where the potentials put them, and those tagged 2 moved as one body. A threshold shift is the vacuum step of a blank, which is the same stack with a layer of HfO₂, less this stack's. The learned potential is poor for open 4f shells, so it melted Y in place of Gd, and only the DFT relaxation tells the two apart. There Gd is trivalent, with its 4f electrons held in the core, so their levels are left out of the gap. Our DFT code has no PAW file of Eu, Gd or Yb with 4f in the core, so VASP calculated these cells. The undoped ones are our DFT code's.", "check_against_measurements": "This method missed its check: for six elements, differences between mean shifts were 0.32 V off, where 0.25 was allowed and predicting no change gives 0.44. That supports a large change's direction, and not its size. The other quantities are unchecked. No measured shift was compared for Ac. Measured with Gd alone, in other stacks: about −0.35 V from a cap of unknown dose, though +0.11 V without the gate's silicon overlayer (Caraveo-Frescas et al., Applied Physics Letters, 2012).", "limits": "There is no silicon channel, gate metal or fixed charge, and the layer was put at the interface by hand. The potentials have no explicit long-range electrostatics. PET-MAD's energies favour large dipoles more than r²SCAN's do, so it probably exaggerates differences between layers. The slab's free faces can set its gap. The melt's height is fixed by an assumed volume for each oxide, which the added thickness mostly repeats.", "note": "This is one small glass. Its step scatters from glass to glass by 0.6 to 1.2 V, depending on the layer, so only the mean of many is a prediction. A state's shares are of its weight inside VASP's PAW spheres, and another division would give other shares.", "zero_of_the_shifts": "The blank only adds HfO₂ to HfO₂, which should shift nothing, yet its vacuum step lies 0.26 ± 0.05 V from that of the stack with no layer, for an unknown cause. So the zero of these shifts is unsure by about that much, and those from the blank were mostly more negative than the measured ones.", "threshold_shift_of_all_cells_V": {"mean": -0.62, "standard_error": 0.065, "cells": 128, "mean_from_the_stack_with_no_layer": -0.355}, "r2SCAN": {"vacuum_step_hafnia_less_silica_eV": -1.238, "slab_gap_eV": 3.991, "highest_filled_state_shares": {"Si": 0.01, "O": 0.92, "Hf": 0.0, "Gd": 0.01, "Ac": 0.07}, "lowest_empty_state_shares": {"Si": 0.0, "O": 0.14, "Hf": 0.86, "Gd": 0.0, "Ac": 0.0}, "threshold_shift_V": -0.594, "largest_force_left_eV_per_angstrom": 0.31, "dopants": {"Ac": {"effective_coordination_number": 5.47, "oxygen_bond_angstrom": 2.524, "share_of_its_oxygens_on_Si": 0.6, "share_of_its_oxygens_on_Hf": 0.4}, "Gd": {"effective_coordination_number": 5.15, "oxygen_bond_angstrom": 2.278, "share_of_its_oxygens_on_Si": 0.5, "share_of_its_oxygens_on_Hf": 0.4}}, "Si_O_Si_bridges": 41, "oxygens_on_one_Si": 14, "O_O_bonds": 0}, "structure_from_the_learned_potentials": {"cell_angstrom": [10.5, 10.5, 30.0], "elements": "Si O O O O Si O Si O O O O O O O O Si O O O O Si Si O Si Si Si Si O O O O O O O O O Si O O O Si Si O O O Si O Si Si Si Si O O Si O O O O O O O Si Si O O Si Si O Si O O Hf O O O Hf O O Hf O Hf Hf Hf O O O Hf Hf Hf O O O O O O O O O O O Hf O Hf Hf O O O Hf Hf O Hf O Hf O O O O O Hf Hf O O O O O Hf O O O O Hf Hf O Hf O O O O O O O Hf Hf O O Gd O O Ac O Ac Ac O O Ac O O Gd O Ac O O Ac", "tags": "11111001100110100000000001110111011111111100100110011011011010110000000121211111112121121212121212212222112111111121222221222111221221112222122211111111111111111111", "positions_angstrom": [[2.767, 0.79, 11.16], [6.853, 4.58, 11.889], [1.033, 2.688, 13.17], [2.651, 0.213, 12.647], [4.134, 0.115, 10.508], [8.188, 0.898, 6.883], [1.486, 5.811, 5.234], [4.778, 4.883, 15.075], [0.284, 7.207, 11.614], [5.612, 6.841, 7.231], [10.018, 4.666, 8.494], [8.334, 3.5, 10.051], [6.241, 8.639, 14.183], [2.063, 1.444, 7.854], [8.953, 8.838, 10.299], [3.98, 1.221, 5.906], [5.26, 0.381, 6.476], [0.76, 6.857, 7.55], [5.217, 0.581, 8.077], [10.128, 4.132, 5.987], [8.543, 2.496, 7.21], [6.962, 6.324, 8.029], [1.515, 7.2, 6.143], [6.756, 0.891, 6.071], [4.861, 9.972, 9.185], [1.662, 6.392, 11.283], [9.634, 2.596, 10.417], [9.888, 2.258, 13.35], [9.312, 0.175, 5.909], [3.388, 4.12, 15.377], [8.492, 8.499, 15.209], [2.878, 7.32, 11.592], [3.102, 7.544, 6.357], [9.267, 3.475, 14.167], [5.88, 3.712, 15.368], [2.766, 2.439, 11.223], [6.289, 9.448, 9.836], [2.217, 8.374, 16.065], [1.633, 0.194, 10.163], [10.168, 1.56, 9.279], [6.607, 5.445, 9.355], [6.23, 5.802, 12.767], [1.259, 4.335, 5.948], [4.125, 8.691, 8.492], [1.614, 5.793, 9.783], [7.865, 5.227, 7.164], [2.407, 1.551, 6.224], [8.666, 6.131, 10.78], [7.668, 7.872, 13.99], [0.943, 5.465, 8.371], [9.067, 4.085, 7.242], [7.786, 9.143, 9.195], [7.326, 6.226, 13.993], [0.387, 9.993, 7.773], [9.223, 7.563, 11.309], [0.747, 9.057, 15.842], [1.448, 0.438, 5.528], [9.315, 1.901, 11.862], [4.864, 5.315, 13.494], [7.754, 7.709, 8.462], [0.413, 3.537, 10.739], [8.077, 10.421, 8.228], [7.625, 4.912, 10.504], [1.602, 3.429, 11.799], [0.643, 8.482, 5.591], [5.111, 9.277, 6.152], [0.287, 9.986, 6.15], [4.492, 8.036, 7.035], [2.027, 2.975, 5.49], [0.948, 0.635, 8.774], [1.867, 4.512, 7.451], [1.845, 4.988, 12.25], [8.55, 9.62, 23.227], [2.12, 6.806, 16.521], [4.669, 9.613, 24.714], [8.384, 4.38, 19.2], [10.356, 0.817, 20.549], [0.981, 0.53, 18.758], [3.706, 0.747, 18.888], [2.104, 6.019, 18.491], [7.8, 9.515, 17.469], [4.666, 7.627, 20.63], [0.715, 0.858, 24.324], [2.394, 9.574, 19.114], [7.434, 0.871, 22.944], [8.854, 6.163, 21.101], [8.967, 9.614, 21.086], [5.966, 0.866, 24.338], [7.529, 6.327, 19.441], [3.307, 6.104, 23.233], [3.779, 9.579, 20.923], [1.86, 9.606, 24.752], [3.393, 6.116, 21.171], [4.669, 6.107, 24.715], [6.461, 0.562, 19.962], [1.861, 6.103, 24.752], [0.991, 7.966, 18.73], [7.114, 6.119, 24.766], [1.864, 2.604, 24.751], [0.746, 5.836, 20.104], [4.719, 4.363, 22.75], [0.717, 7.856, 24.329], [4.715, 0.861, 22.752], [0.716, 4.356, 24.328], [0.77, 2.362, 17.739], [6.342, 8.192, 19.61], [4.672, 2.615, 24.707], [8.962, 7.86, 19.203], [7.515, 2.419, 19.382], [10.424, 7.803, 20.579], [5.57, 0.378, 15.957], [4.619, 1.057, 20.594], [9.881, 6.006, 15.987], [9.928, 4.324, 20.633], [9.962, 0.87, 22.74], [0.493, 2.774, 19.881], [9.966, 7.865, 22.745], [4.719, 7.856, 22.755], [9.919, 9.62, 24.698], [5.966, 4.366, 24.34], [8.552, 6.119, 23.233], [1.22, 4.367, 17.543], [7.437, 7.868, 22.947], [7.115, 2.617, 24.76], [7.112, 9.617, 24.757], [6.945, 2.398, 17.512], [4.358, 4.369, 20.579], [3.406, 2.611, 21.139], [2.188, 0.856, 22.936], [9.92, 6.114, 24.706], [5.84, 5.833, 20.396], [8.55, 2.62, 23.229], [3.305, 9.607, 23.235], [1.011, 9.553, 20.789], [7.766, 9.645, 19.437], [8.906, 0.886, 19.154], [9.964, 4.368, 22.744], [2.193, 7.854, 22.943], [7.437, 4.373, 22.949], [2.189, 4.355, 22.938], [3.556, 4.678, 18.818], [9.922, 2.616, 24.7], [5.968, 7.863, 24.342], [3.305, 2.608, 23.23], [8.559, 8.11, 12.667], [9.595, 2.443, 16.841], [9.588, 7.871, 16.948], [5.707, 2.918, 20.087], [3.033, 8.669, 14.691], [4.472, 2.196, 16.862], [3.011, 9.302, 17.146], [5.496, 8.384, 16.606], [8.024, 4.517, 16.146], [1.941, 1.736, 16.196], [5.021, 6.197, 15.96], [1.168, 4.851, 15.065], [5.973, 7.082, 11.881], [7.452, 6.52, 17.503], [1.531, 0.289, 14.602], [9.958, 0.873, 14.181], [7.932, 0.695, 15.835], [3.543, 7.63, 19.008], [8.766, 2.596, 21.136], [4.407, 8.67, 12.586]]}, "structure_after_r2SCAN": {"cell_angstrom": [10.5, 10.5, 30.0], "elements": "Si O O O O Si O Si O O O O O O O O Si O O O O Si Si O Si Si Si Si O O O O O O O O O Si O O O Si Si O O O Si O Si Si Si Si O O Si O O O O O O O Si Si O O Si Si O Si O O Hf O O O Hf O O Hf O Hf Hf Hf O O O Hf Hf Hf O O O O O O O O O O O Hf O Hf Hf O O O Hf Hf O Hf O Hf O O O O O Hf Hf O O O O O Hf O O O O Hf Hf O Hf O O O O O O O Hf Hf O O Gd O O Ac O Ac Ac O O Ac O O Gd O Ac O O Ac", "tags": "11111001100110100000000001110111011111111100100110011011011010110000000121211111112121121212121212212222112111111121222221222111221221112222122211111111111111111111", "positions_angstrom": [[2.761, 0.755, 11.182], [6.824, 4.41, 11.836], [0.944, 2.722, 13.199], [2.719, 0.157, 12.666], [4.126, 0.129, 10.48], [8.188, 0.898, 6.883], [1.486, 5.811, 5.234], [5.048, 4.61, 15.24], [0.279, 7.17, 11.577], [5.612, 6.841, 7.231], [10.018, 4.666, 8.494], [8.341, 3.447, 10.02], [6.261, 8.314, 14.241], [2.063, 1.444, 7.854], [8.913, 8.8, 10.338], [3.98, 1.221, 5.906], [5.26, 0.381, 6.476], [0.76, 6.857, 7.55], [5.217, 0.581, 8.077], [10.128, 4.132, 5.987], [8.543, 2.496, 7.21], [6.962, 6.324, 8.029], [1.515, 7.2, 6.143], [6.756, 0.891, 6.071], [4.861, 9.972, 9.185], [1.677, 6.372, 11.287], [9.63, 2.547, 10.417], [9.905, 1.984, 13.354], [9.312, 0.175, 5.909], [3.642, 3.962, 15.683], [8.487, 8.152, 15.334], [2.878, 7.325, 11.588], [3.102, 7.544, 6.357], [9.016, 2.881, 14.313], [6.076, 3.348, 15.408], [2.709, 2.403, 11.256], [6.285, 9.437, 9.832], [2.433, 8.197, 16.209], [1.618, 0.186, 10.167], [10.175, 1.569, 9.231], [6.617, 5.415, 9.332], [6.246, 5.593, 12.802], [1.259, 4.335, 5.948], [4.125, 8.691, 8.492], [1.628, 5.78, 9.774], [7.865, 5.227, 7.164], [2.407, 1.551, 6.224], [8.634, 6.075, 10.807], [7.714, 7.62, 14.035], [0.943, 5.465, 8.371], [9.067, 4.085, 7.242], [7.785, 9.139, 9.208], [7.467, 5.973, 13.908], [0.387, 9.993, 7.773], [9.208, 7.507, 11.334], [0.94, 8.878, 16.066], [1.448, 0.438, 5.528], [9.372, 1.75, 11.821], [4.97, 5.063, 13.66], [7.754, 7.709, 8.462], [0.372, 3.529, 10.752], [8.077, 10.421, 8.228], [7.608, 4.847, 10.495], [1.555, 3.418, 11.818], [0.643, 8.482, 5.591], [5.111, 9.277, 6.152], [0.287, 9.986, 6.15], [4.492, 8.036, 7.035], [2.027, 2.975, 5.49], [0.948, 0.635, 8.774], [1.867, 4.512, 7.451], [1.868, 4.964, 12.238], [9.001, 9.354, 23.384], [2.385, 6.618, 16.66], [5.12, 9.348, 24.87], [8.761, 4.135, 19.425], [10.769, 0.571, 20.694], [1.44, 0.342, 18.946], [4.193, 0.412, 19.068], [2.462, 5.795, 18.633], [8.133, 9.288, 17.653], [5.072, 7.373, 20.778], [1.166, 0.593, 24.481], [2.803, 9.336, 19.281], [7.886, 0.606, 23.1], [9.268, 5.922, 21.292], [9.403, 9.37, 21.257], [6.417, 0.6, 24.494], [7.936, 6.099, 19.656], [3.758, 5.839, 23.39], [4.193, 9.315, 21.128], [2.311, 9.341, 24.908], [3.822, 5.861, 21.351], [5.12, 5.842, 24.871], [6.931, 0.329, 20.201], [2.312, 5.838, 24.908], [1.45, 7.702, 18.97], [7.565, 5.854, 24.922], [2.315, 2.339, 24.907], [1.133, 5.581, 20.275], [5.17, 4.098, 22.906], [1.168, 7.591, 24.485], [5.166, 0.596, 22.909], [1.167, 4.091, 24.484], [1.103, 2.175, 17.921], [6.82, 7.953, 19.952], [5.123, 2.35, 24.863], [9.392, 7.627, 19.362], [7.913, 2.172, 19.536], [10.842, 7.567, 20.728], [5.946, 0.091, 16.115], [5.074, 0.797, 20.759], [10.101, 5.709, 16.012], [10.322, 4.081, 20.791], [10.413, 0.605, 22.897], [0.882, 2.54, 20.061], [10.417, 7.599, 22.901], [5.17, 7.59, 22.912], [10.37, 9.354, 24.855], [6.417, 4.101, 24.496], [9.003, 5.854, 23.389], [1.534, 4.179, 17.78], [7.888, 7.602, 23.104], [7.566, 2.352, 24.916], [7.563, 9.352, 24.913], [7.287, 2.188, 17.694], [4.757, 4.112, 20.715], [3.846, 2.339, 21.317], [2.639, 0.591, 23.093], [10.371, 5.849, 24.862], [6.217, 5.563, 20.51], [9.001, 2.355, 23.385], [3.756, 9.342, 23.391], [1.425, 9.321, 20.943], [8.195, 9.403, 19.602], [9.334, 0.646, 19.299], [10.415, 4.102, 22.9], [2.644, 7.589, 23.1], [7.888, 4.108, 23.105], [2.64, 4.09, 23.094], [3.907, 4.453, 19.006], [10.374, 2.35, 24.857], [6.419, 7.598, 24.498], [3.756, 2.342, 23.386], [8.567, 8.023, 12.717], [9.967, 2.313, 16.99], [9.775, 7.583, 17.001], [6.094, 2.656, 20.22], [3.117, 8.552, 14.766], [4.772, 1.891, 16.986], [3.291, 9.078, 17.278], [5.874, 8.156, 16.754], [8.141, 4.313, 16.251], [2.196, 1.568, 16.326], [5.561, 5.837, 16.148], [1.43, 4.537, 15.264], [5.918, 6.859, 11.91], [7.834, 6.304, 17.741], [1.749, 0.078, 14.714], [10.205, 0.567, 14.09], [8.277, 0.559, 15.964], [4.008, 7.416, 19.139], [9.179, 2.337, 21.311], [4.5, 8.604, 12.595]]}, "run_times": ["melt and quench of 2 cells with the learned potential PET-MAD, 64 runs (164 atoms): 2,941 to 5,178 s each on 4 vCPUs (AMD EPYC, Intel Xeon).", "r²SCAN relaxation in VASP, 128 runs (164 atoms): 1,108 to 4,688 s each on 16 vCPUs (AMD EPYC, Intel Xeon).", "HSE06 single point in VASP, 4 runs (164 atoms): 1,620 to 2,258 s each on 16 vCPUs (AMD EPYC, Intel Xeon)."]}